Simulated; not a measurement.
{"formula": "Sr3FeO4F", "space_group": "I4/mcm", "property": "electronic permittivity and Born charges", "method": {"name": "HSE06 perturbation theory, with the ions held, on the structure from r²SCAN+U (U = 2.5 eV on Fe), in its magnetic order", "program": "dft", "known_error": "In our tests of HSE06 on 15 magnetic insulators, beside four in which it gave no value or didn't finish, the electronic permittivity was typically 6% from the measured one, and no crystal's mean error was much over 10%, except in two compounds of Eu, whose values were 20 and 51% too high."}, "notes": ["The indices and the reflectance, at normal incidence, hold well below the gap and above the vibrations, and the polarisability is by Clausius and Mossotti's relation. A single permittivity is a mean over directions, and the single index and the reflectance follow from the mean electronic permittivity. The principal indices are listed lowest first, and the birefringence is their spread.", "Tensors have x along a and y in the plane of a and b, and a Born tensor is that of the atom at its site's listed position, with a row for each direction of the field. An element's sites are numbered in the structure's order.", "The structure's stability wasn't tested in HSE06.", "The remaining notes are on the crystal's structure and ground state.", "In our tests on oxides, the gap in r²SCAN with a U missed measured ones by 0.5 eV on average, and was about as often too wide as too narrow.", "r²SCAN+U can choose the wrong magnetic order, or give one to a crystal that really has none."], "values": {"electronic_permittivity": 3.45, "refractive_index": 1.86, "principal_refractive_indices": [1.839, 1.839, 1.895], "birefringence": 0.056, "reflectance_below_the_gap": 0.09, "electronic_polarisability_Å3_per_formula_unit": 14.1, "electronic_permittivity_tensor": [[3.38, 0, 0], [0, 3.38, 0], [0, 0, 3.59]], "born_charges_e": [{"site": "Sr1", "mean": 2.46, "tensor": [[2.68, 0, 0], [0, 2.68, 0], [0, 0, 2.03]]}, {"site": "Sr2", "mean": 2.57, "tensor": [[2.43, 0.4, 0], [0.4, 2.43, 0], [0, 0, 2.87]]}, {"site": "Fe", "mean": 2.51, "tensor": [[2.27, 0, 0], [0, 2.27, 0], [0, 0, 2.99]]}, {"site": "O", "mean": -2.18, "tensor": [[-2.08, -0.36, -0.4], [-0.36, -2.08, -0.4], [-0.44, -0.44, -2.37]]}, {"site": "F", "mean": -1.41, "tensor": [[-1.47, 0.09, 0], [-0.09, -1.47, 0], [0, 0, -1.29]]}]}, "structure": {"cell": {"a": 6.775, "c": 11.459}, "sites": [["Sr", "4a", 0, 0, 0.25], ["Sr", "8h", 0.165, 0.665, 0], ["Fe", "4b", 0, 0.5, 0.25], ["O", "16l", 0.1495, 0.6495, 0.3564], ["F", "4c", 0, 0, 0]], "relaxed_in": "r²SCAN+U (U = 2.5 eV on Fe)", "starting_structure": "a guess, made by putting other elements into another crystal's structure, and relaxing or resizing it with learned potentials"}, "ground_state": {"method": "r²SCAN+U", "program": "dft", "energy_above_hull_meV_per_atom": 12, "magnetic_order": "antiferromagnetic"}, "run_times": {"this_property": ["HSE06 single point (18 atoms, 16 k-points, spin-polarised): 39 s on 16 vCPUs (Intel Xeon).", "HSE06 DFPT permittivity and Born charges with their ground state (18 atoms, 16 k-points, further k-points of its own for the field's response, spin-polarised): 3.5 min on 32 vCPUs (Intel Xeon).", "Together these used 2.0 vCPU-hours."]}}